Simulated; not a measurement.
{"formula": "Ca3LaMg2", "space_group": "Pmc2_1", "property": "orbital make-up of the electronic states", "method": {"name": "r²SCAN, with Löwdin's projections of the states", "program": "our DFT code", "known_error": "In our tests on 61 crystals, our DFT code and VASP agreed within 0.05 eV on a centre and 1 point on a share nine times in ten, but another choice of orbitals often changes a share by 10 to 60% of itself, and typically moves a centre by 0.1 eV, or by 0.3 for an early metal's d and 0.7 for a metal's p."}, "notes": ["Our DFT code projects the states on free atoms' orbitals, made orthogonal by Löwdin's method, and our own script averages over energy, so counts and shares are approximate.", "A shell's centre is the mean energy of the middle 80% of its filled states, over all its element's atoms, and its marks are the means around their 10% and 90% points. Its count includes its share of the bonds, so a formally empty shell has one too.", "Energies are from the Fermi level, and states are counted down to −12 eV, or −17 for La 5d. A shell may have gaps between its marks, so its centre is a mean and needn't be a level. Weight in a distant band can pull a mark far out, and the centre too.", "Densities of states are of both spins, and are converged to about 5%, except beside narrow peaks and in dips. Those at the Fermi level are averaged over about 0.1 eV, so beside a steep edge they take in its tail.", "The rest of the states lies in shells that aren't named, such as most elements' outer s, or in no orbital, as between the atoms. Most metals' empty p shells aren't projected on, so their neighbours' counts and shares take in part of that weight.", "The empty d shell of Ca is projected on for the shares, and not for the counts.", "The d shells of Ca and La are wide enough to take in part of the neighbours' states, so their weight in the filled states and at the Fermi level can be too high.", "The f shell of La is empty in the free atom, so its count is mixed in from other states, and its weight in the filled states and at the Fermi level depends much on the projection."], "caution": "The crystal's structure or ground state is in some doubt; see the notes after the results.", "structure": {"cell": {"a": 5.624, "b": 10.486, "c": 7.103}, "sites": [["Ca", "2a", 0, 0.0416, 0], ["Ca", "2a", 0, 0.3133, 0.3718], ["Ca", "2b", 0.5, 0.1836, 0.7235], ["La", "2b", 0.5, 0.465, 0.0956], ["Mg", "2a", 0, 0.3606, 0.8497], ["Mg", "2b", 0.5, 0.1452, 0.2417]], "relaxed_in": "r²SCAN", "starting_structure": "a calculated one from the Alexandria database"}, "values": {"filled_shells": {"La 5d": {"electrons_per_atom": 2.9, "centre_eV": -0.85, "lower_mark_eV": -2.3, "upper_mark_eV": -0.1}, "La 4f": {"electrons_per_atom": 0.1, "centre_eV": -0.47, "lower_mark_eV": -1.6, "upper_mark_eV": -0.1}}, "states_at_the_fermi_level_per_eV_per_atom": 1.12, "mean_states_per_eV_per_atom_in_ranges_from_the_fermi_level": {"−1.5 to 0 eV": 0.78, "−0.3 to 0 eV": 1.05, "0 to 0.3 eV": 1.1, "0 to 1.5 eV": 1.13}, "shares_at_the_fermi_level_percent": {"Ca 3d": 38, "La 5d": 29, "La 4f": 2, "the rest": 31}, "states_at_the_fermi_level_per_eV_per_atom_of_its_element": {"Ca 3d": 0.86, "La 5d": 1.94, "La 4f": 0.13}}, "ground_state": {"method": "r²SCAN", "program": "our DFT code", "energy_above_hull_meV_per_atom": 54, "magnetic_order": "ferromagnetic", "kind_of_order_is_decided_in_this_method": false}, "notes_on_the_results": {"notes": ["Within 1.5 eV of the Fermi level the density of states, per eV and atom and averaged over about 0.1 eV, is highest (1.91) at the upper end of that range. Within 1.5 eV of the Fermi level it is lowest (0.41) at −1.30 eV.", "The remaining notes are on the crystal's structure and ground state.", "The magnetic order is undecided, since the lowest states are too close to rank with confidence. DFT often gives a metal weak moments that the real one lacks, so this one's may not be real."]}, "run_times": {"this_property": ["Our DFT code, r²SCAN single point with density of states, 2 runs (12 atoms, 140 k-points, 840-point k-mesh for the density of states, spin-polarised): 3.1 to 3.4 min each on 16 vCPUs (AMD EPYC).", "Of these, the runs added for the analysis of the shells (methods run: r²SCAN) used 55 vCPU-minutes.", "Of these, the runs added for the analysis of the Fermi level (methods run: r²SCAN) used 49 vCPU-minutes.", "A calculation may also rest on runs that weren't added for it."]}}